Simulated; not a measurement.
{"formula": "C3H10CdCl3N", "space_group": "Pnma", "property": "refractive index and optical absorption", "method": {"name": "r²SCAN+rVV10 by independent particles, moved to HSE06's gap, without excitons, local fields, phonons or spin–orbit coupling", "program": "dft", "known_error": "In our tests on 54 crystals with direct gaps over 1.2 eV, it missed the refractive index measured below the gap by 3% on average, while Abbe numbers were about a quarter too high, and absorption near the edge was often only half the measured."}, "notes": ["Local fields would lower the index and the absorption most for light polarised perpendicular to its chains.", "The onsets rest on HSE06's gap, which is too narrow in such halides, and leave out excitons, which lower a real edge and so take back part of that error. In our tests on five, that gap lay from 1.5 eV under the measured edge of absorption to 0.3 above it.", "The remaining notes are on the crystal's structure and ground state.", "The gap in r²SCAN+rVV10 is typically 20 to 30% too narrow, by our tests."], "values": {"refractive_index_at_long_wavelengths": 1.67, "electronic_permittivity": 2.79, "refractive_index_at_589_nm": 1.69, "refractive_index_at_589_nm_by_polarisation": {"along a": 1.69, "along b": 1.7, "along c": 1.68}, "birefringence_at_long_wavelengths": 0.018, "birefringence_at_589_nm": 0.02, "abbe_number": 46, "onset_of_direct_absorption_at_1_per_μm_eV": 6.04, "onset_above_band_gap_eV": 0.27, "onset_of_direct_absorption_at_10_per_μm_eV": 6.37, "direct_absorption_at_589_nm_per_μm": 0, "efficiency_of_an_ideal_solar_cell_0.5_μm_thick_by_direct_absorption_percent": 0.0}, "structure": {"cell": {"a": 14.145, "b": 6.646, "c": 8.806}, "sites": [["N", "4c", 0.1964, 0.25, 0.4792], ["H", "4c", 0.1643, 0.25, 0.2463], ["H", "4c", 0.2572, 0.25, 0.5451], ["H", "8d", 0.0808, 0.0583, 0.4423], ["H", "8d", 0.1204, 0.0734, 0.6352], ["H", "8d", 0.1875, 0.5644, 0.4974], ["H", "8d", 0.2307, 0.6158, 0.7982], ["Cd", "4a", 0, 0, 0], ["C", "4c", 0.227, 0.25, 0.3177], ["C", "8d", 0.142, 0.0651, 0.5169], ["Cl", "4c", 0.1385, 0.25, 0.9221], ["Cl", "4c", 0.3912, 0.25, 0.6617], ["Cl", "4c", 0.472, 0.25, 0.2762]], "relaxed_in": "r²SCAN+rVV10", "starting_structure": "a calculated one from the Materials Project"}, "ground_state": {"method": "r²SCAN+rVV10", "program": "dft", "energy_above_hull_meV_per_atom": 73, "magnetic_order": "none"}, "notes_on_the_results": {"notes": ["Every transition is moved up by 0.83 eV, which makes the least direct gap 5.77 eV, as in HSE06. That is also its band gap.", "The transition across r²SCAN+rVV10's least direct gap, at Γ, is forbidden or nearly so: its Kane energy 2|p|²/m is under 0.01 eV. The first transition at that point whose mean Kane energy is 1 eV or more lies 0.35 eV higher.", "Some polarisation reaches 1 per μm at 6.02 eV, and at 6.31 eV all of them do, a spread of 0.29 eV. By axis, it is first reached at 6.02 eV along a, 6.31 eV along b and 6.02 eV along c.", "Up to 13 eV, the mean ε₂, smoothed by 0.1 eV, has peaks of 2.1 at 6.7 eV, 3.7 at 8.0 eV, 2.8 at 9.4 eV and 3.6 at 11.6 eV."]}, "run_times": {"this_property": ["HSE06 single point with band energies (72 atoms, 8 k-points, bands at 4 k-points): 64 s on 32 vCPUs (Intel Xeon).", "r²SCAN+rVV10 single point with independent-particle optics (72 atoms, 24 k-points, 12-point k-mesh for the optics, 325 bands, k·p interpolation between the k-points): 66 s on 16 vCPUs (AMD EPYC).", "r²SCAN+rVV10 single point with independent-particle optics (72 atoms, 24 k-points, 1 k-point for the optics, 124 empty bands): 46 s on 16 vCPUs (AMD EPYC).", "Together these used 64 vCPU-minutes."]}}